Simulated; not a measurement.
{"formula": "Eu6SeO12", "space_group": "R-3", "property": "magnetic ground state among collinear orders", "method": {"name": "r²SCAN", "program": "dft", "known_error": "On compounds whose moments are Eu's in our tests, it told rightly whether a magnet has a net moment or is an antiferromagnet in 40 of 65, gave a net moment to 25 of the 51 antiferromagnets, and gave moments to all 6 that have no magnetic order. Its competing phases and elements may have used any of our builds. Put on one zero, their energies agreed within 0.13 meV per atom in nine of ten, but about one magnetic run in fifty ended in another state."}, "notes": ["The moments are spins alone, and a site's is that within a sphere whose radius is about 0.4 of its atom's shortest bond.", "A label such as O1 counts that element's sites, in the structure's order.", "r²SCAN puts Eu's filled 4f levels too high, which narrows the gap of a compound of divalent Eu or closes it, and its volume can be 5% too small. It also binds trivalent Eu too weakly, by about 0.6 eV for each Eu atom beyond its usual error, in our test against measurement.", "Beside the open 4f shell of trivalent Ce, Eu or Yb, the gap in r²SCAN usually opens at the 4f levels, and was 4 to 8 times too narrow in our tests on five oxides."], "caution": "Some of these results are doubtful; see the notes after them.", "values": {"magnetic_order": "ferromagnetic", "kind_of_order_is_decided_in_this_method": true, "net_moment_μB_per_formula_unit": 36.0, "magnetisation_T": 1.58, "site_moments_μB": {"Eu": 5.94, "O1": -0.16, "O2": -0.03}, "list_of_orders": [{"order": "parallel spins", "energy_meV_per_magnetic_atom": 0}, {"order": "spins opposed in none of the Eu–Eu pairs at 3.58 Å and half at 3.68 Å", "energy_meV_per_magnetic_atom": 5.7}, {"order": "spins opposed in 1/3 of the Eu–Eu pairs at 3.58 Å and none at 3.68 Å", "energy_meV_per_magnetic_atom": 8.4}, {"order": "spins opposed in none of the Eu–Eu pairs at 3.58 Å and 2/3 at 3.68 Å", "energy_meV_per_magnetic_atom": 10.3}, {"order": "spins opposed in all of the Eu–Eu pairs at 3.58 Å and none at 3.68 Å", "energy_meV_per_magnetic_atom": 21}]}, "structure": {"cell": {"a": 9.831, "c": 9.522}, "sites": [["Eu", "18f", 0.0488, 0.2573, 0.6515], ["Se", "3a", 0, 0, 0], ["O", "18f", 0.0338, 0.2282, 0.404], ["O", "18f", 0.0448, 0.1745, 0.8946]], "relaxed_in": "r²SCAN", "starting_structure": "a guess, made by putting other elements into another crystal's structure, and relaxing or resizing it with learned potentials"}, "ground_state": {"method": "r²SCAN", "program": "dft", "energy_above_hull_meV_per_atom": 1}, "notes_on_the_results": {"notes": ["By their coarse meshes of k-points, the list's energies can be several meV off.", "Its Eu has a moment of about 6 μB, which marks it as trivalent, or nearly so. The real trivalent ion has no moment in its ground state, since its orbital moment, which is left out here, cancels its spin. r²SCAN also puts its one empty majority-spin 4f level at or just above the Fermi level, which closes any real gap or makes it far too narrow.", "This is the lowest state found from ten collinear starts. The list's distances and energies, per Eu, are from rougher runs with fewer k-points, on the structure relaxed from parallel spins. With the full k-points, and relaxed only where that promised a gain, the best other state of short period (spins opposed in 1/3 of the pairs at 3.58 Å and none at 3.68 Å) lies 8.4 meV per Eu higher. An order that turns over less often, as with two layers up and two down, or unevenly, as with one spin in four, lies closer to parallel spins, at +5.7 meV per Eu with the full k-points, but isn't counted as the best other state. The list leaves out further states, from +10.7 up."]}}